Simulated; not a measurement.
{"formula": "Ba2CoNi4Ge4", "space_group": "C2/m", "property": "magnetic ground state among collinear orders", "method": {"name": "r²SCAN", "program": "dft", "known_error": "On metals of V to Ni other than oxides and halides in our tests, it told rightly whether a magnet has a net moment or is an antiferromagnet in 82 of 96, made strong magnets' net moments 14% too large on average, and gave moments to 13 of 22 that have no magnetic order. Its competing phases and elements may have used any of our builds. Put on one zero, their energies agreed within 0.13 meV per atom in nine of ten, but about one magnetic run in fifty ended in another state."}, "notes": ["The moments are spins alone, and a site's is that within a sphere whose radius is about 0.4 of its atom's shortest bond.", "A label such as Ni1 counts that element's sites, in the structure's order.", "r²SCAN puts the magnetic metals Cr, Fe and Co too low in energy beside many of their compounds, so one that has been made can seem unstable, most of all where that element is among its competing phases.", "Plain r²SCAN's moments in the antiferromagnetic metals that we tested were about right where the measured ones are large, but 1 to 2 μB too high where those are about 2 μB or less. Plain r²SCAN also gives moments, small or large, to many metals that have no magnetic order."], "caution": "Some of these results are doubtful; see the notes after them.", "values": {"magnetic_order": "antiferromagnetic", "kind_of_order_is_decided_in_this_method": false, "net_moment_μB_per_formula_unit": 0.0, "site_moments_μB": {"Co": [1.66, -1.66], "Ni1": [0.09, -0.09]}, "list_of_orders": [{"order": "spins opposed in none of the Co–Co pairs at 4.07 Å, none at 6.61 Å and all at 8.75 Å", "energy_meV_per_magnetic_atom": -1.3}, {"order": "the ground state's order (spins opposed in all of the Co–Co pairs at 4.07 Å, half at 6.61 Å and half at 8.75 Å)", "energy_meV_per_magnetic_atom": -0.1}, {"order": "parallel spins", "energy_meV_per_magnetic_atom": 0}, {"order": "spins opposed in none of the Co–Co pairs at 4.07 Å, all at 6.61 Å and none at 8.75 Å", "energy_meV_per_magnetic_atom": 4.6}]}, "structure": {"cell": {"a": 12.538, "b": 4.071, "c": 9.457, "beta": 118.28}, "sites": [["Ba", "4i", 0.3262, 0, 0.3572], ["Co", "2a", 0, 0, 0], ["Ni", "4i", 0.163, 0, 0.9255], ["Ni", "4i", 0.4644, 0, 0.8084], ["Ge", "4i", 0.033, 0, 0.3001], ["Ge", "4i", 0.3546, 0, 0.9499]], "relaxed_in": "r²SCAN", "starting_structure": "a calculated one, made by putting other elements into a structure from the Materials Project or the Crystallography Open Database and relaxing it with the learned potential PET-OMat"}, "ground_state": {"method": "r²SCAN", "program": "dft", "energy_above_hull_meV_per_atom": 43}, "notes_on_the_results": {"notes": ["By their coarse meshes of k-points, the list's energies can be several meV off.", "The magnetic order is undecided, since the lowest states are too close to rank with confidence. One of them has a net moment of 1.7 μB per formula unit, and the values are for another. Spins are opposed in all of the Co–Co pairs at 4.07 Å. The spins form alternating (1 1 −1) layers, 3.7 Å apart.", "This is the lowest state found from six collinear starts. The list's distances and energies, per Co, are from rougher runs with fewer k-points, on the structure relaxed from parallel spins. With the two compared states relaxed and with the full k-points, this state lies 1.7 meV per Co below parallel spins. The order that is lowest in the list has no final run to set against this one, so the pattern of the opposed spins is in doubt. The list leaves out further states, from +7.8 up.", "By our own fit to the orders' energies, the couplings compete. So a non-collinear order, which this search leaves out, may be lower.", "In its magnetic order, a distortion shifts atoms by up to 0.01 Å, which is averaged out in the structure that is given."]}}